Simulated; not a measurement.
{"formula": "C7H11N3O", "space_group": "P2_1/m", "property": "refractive index and optical absorption", "method": {"name": "r²SCAN+rVV10 by independent particles, moved to HSE06's gap, without excitons, local fields, phonons or spin–orbit coupling", "program": "dft", "known_error": "In our tests on three crystals of molecules or rare-gas atoms the refractive index was 6 to 9% too high, partly because their relaxed cells are denser than the measured ones."}, "notes": ["Local fields, which are strong in a molecule or a molecular ion, would lower the index most along its bonds, and can halve the birefringence, though they hardly changed a carbonate's.", "The onsets rest on HSE06's gap, which is too narrow in such crystals, and leave out excitons, which lower a real edge and so take back much of that error, or reverse it. In our two tests, that gap lay 0.3 and 0.4 eV above the measured edge of absorption.", "The remaining notes are on the crystal's structure and ground state.", "In a crystal of molecules, the gap in r²SCAN+rVV10 was typically 35 to 45% narrower than by G₀W₀ in our tests."], "structure": {"cell": {"a": 7.537, "b": 6.16, "c": 8.507, "beta": 106.72}, "sites": [["C", "2e", 0.0014, 0.25, 0.1328], ["C", "2e", 0.1865, 0.25, 0.5744], ["C", "2e", 0.28, 0.25, 0.0257], ["C", "2e", 0.276, 0.25, 0.3175], ["C", "2e", 0.4885, 0.25, 0.092], ["C", "2e", 0.6941, 0.25, 0.6499], ["C", "2e", 0.9743, 0.25, 0.2846], ["H", "2e", 0.0547, 0.25, 0.603], ["H", "2e", 0.4248, 0.25, 0.3765], ["H", "2e", 0.548, 0.25, -0.0106], ["H", "2e", 0.8516, 0.25, 0.3263], ["H", "2e", 0.9048, 0.25, 0.0108], ["H", "4f", 0.2306, 0.1064, 0.9505], ["H", "4f", 0.2656, 0.1041, 0.6219], ["H", "4f", 0.4636, 0.6063, 0.8327], ["O", "2e", 0.6912, 0.25, 0.792], ["N", "2e", 0.1469, 0.25, 0.3966], ["N", "2e", 0.1901, 0.25, 0.157], ["N", "2e", 0.6964, 0.25, 0.5106]], "relaxed_in": "r²SCAN+rVV10", "starting_structure": "a measured one from the Crystallography Open Database"}, "values": {"refractive_index_at_long_wavelengths": 1.64, "electronic_permittivity": 2.71, "refractive_index_at_589_nm": 1.67, "refractive_index_at_589_nm_by_polarisation": {"along b": 1.51, "perpendicular to the bc plane": 1.65, "along c": 1.82}, "birefringence_at_long_wavelengths": 0.295, "birefringence_at_589_nm": 0.314, "abbe_number": 44, "onset_of_direct_absorption_at_1_per_μm_eV": 5.53, "onset_above_band_gap_eV": 0.1, "onset_of_direct_absorption_at_10_per_μm_eV": 6.2, "direct_absorption_at_589_nm_per_μm": 0, "efficiency_of_an_ideal_solar_cell_0.5_μm_thick_by_direct_absorption_percent": 0.0}, "ground_state": {"method": "r²SCAN+rVV10", "program": "dft", "energy_above_hull_meV_per_atom": 182, "magnetic_order": "none"}, "notes_on_the_results": {"notes": ["Every transition is moved up by 1.10 eV, which makes the least direct gap 5.49 eV, as in HSE06. The band gap in HSE06 is 5.43 eV, and without phonons nothing is absorbed between the two.", "The transition across r²SCAN+rVV10's least direct gap, at Γ, is forbidden or nearly so: its Kane energy 2|p|²/m is under 0.01 eV. The first transition at that point whose mean Kane energy is 1 eV or more lies 0.65 eV higher.", "Some polarisation reaches 1 per μm at 5.52 eV, and at 6.02 eV all of them do, a spread of 0.50 eV. The first polarisation lies along b and the last along b, 0° apart.", "Up to 12 eV, the mean ε₂, smoothed by 0.1 eV, has peaks of 0.36 at 5.7 eV, 1.9 at 6.5 eV, 2.8 at 7.4 eV and 2.6 at 8.9 eV.", "The remaining notes are on the crystal's structure and ground state.", "Its volume ends 5% smaller than in the measured structure from which it began. The calculation leaves out thermal and zero-point expansion."]}, "run_times": {"this_property": ["HSE06 single point with band energies (44 atoms, 18 k-points, bands at 8 k-points): 70 s on 16 vCPUs (Intel Xeon).", "r²SCAN+rVV10 single point with independent-particle optics (44 atoms, 48 k-points, 158 bands, k·p interpolation between the k-points): 24 s on 16 vCPUs (AMD EPYC).", "r²SCAN+rVV10 single point with independent-particle optics (44 atoms, 48 k-points, 1 k-point for the optics, 64 empty bands): 17 s on 16 vCPUs (AMD EPYC).", "Together these used 30 vCPU-minutes."]}}